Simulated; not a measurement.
{"formula": "Ni(ClO4)2", "space_group": "R-3", "property": "magnetic ground state among collinear orders", "method": {"name": "r²SCAN+rVV10", "program": "dft", "known_error": "On insulators without a U in our tests, it told rightly whether a magnet has a net moment or is an antiferromagnet in 124 of 135, missed measured ordered moments by 0.4 μB on average, and gave an order to 9 of 22 that really have none. Its competing phases and elements may have used one too. Put on one zero, their energies agreed within 0.13 meV per atom in nine of ten, but about one magnetic run in fifty ended in another state."}, "notes": ["The moments are spins alone, and a site's is that within a sphere whose radius is about 0.4 of its atom's shortest bond.", "Without a U, the gap in r²SCAN+rVV10 of a compound with moments on an open d shell can be several times too narrow."], "caution": "Some of these results are doubtful; see the notes after them.", "values": {"magnetic_order": "ferromagnetic", "kind_of_order_is_decided_in_this_method": false, "net_moment_μB_per_formula_unit": 2.0, "magnetisation_T": 0.17, "site_moments_μB": {"Ni": 1.69}, "list_of_orders": [{"order": "spins opposed in none of the Ni–Ni pairs at 4.72 Å and all at 7.51 Å", "energy_meV_per_magnetic_atom": 0.0}, {"order": "parallel spins", "energy_meV_per_magnetic_atom": 0}, {"order": "spins opposed in 2/3 of the Ni–Ni pairs at 4.72 Å and 2/3 at 7.51 Å", "energy_meV_per_magnetic_atom": 1.0}, {"order": "spins opposed in 2/3 of the Ni–Ni pairs at 4.72 Å and 1/3 at 7.51 Å", "energy_meV_per_magnetic_atom": 1.0}]}, "structure": {"cell": {"a": 4.725, "c": 20.99}, "sites": [["Ni", "3a", 0, 0, 0], ["Cl", "6c", 0, 0, 0.2512], ["O", "6c", 0, 0, 0.1842], ["O", "18f", 0.0132, 0.2968, 0.7243]], "relaxed_in": "r²SCAN+rVV10", "starting_structure": "a calculated one from the Materials Project"}, "ground_state": {"method": "r²SCAN+rVV10", "program": "dft", "energy_above_hull_meV_per_atom": 164}, "notes_on_the_results": {"notes": ["By their coarse meshes of k-points, the list's energies can be several meV off.", "The magnetic order is undecided, since the lowest states are too close to rank with confidence. One of them has opposed spins and no net moment, and the values are for another.", "This is the lowest state found from five collinear starts. The list's distances and energies, per Ni, are from rougher runs with fewer k-points, on the structure relaxed from parallel spins. With the full k-points, and relaxed only where that promised a gain, the best other state lies within 0.1 meV per Ni of it. The list leaves out the state without moments, which lies at +1942."]}}